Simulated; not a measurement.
{"formula": "NaAuGe", "space_group": "Imm2", "property": "optical response and colour of a metal", "method": {"name": "r²SCAN", "program": "dft", "known_error": "In our tests on 21 metals, its reflectance near 633 nm missed the measured one by 4 percentage points in the median, but by 19 to 28 in copper, TiN and AuAl₂, and in an earlier test by 38 in VN."}, "notes": ["The spectrum is that of independent particles, without local fields or spin–orbit coupling. The free electrons' damping isn't calculated, but taken as 0.1 eV. The transitions between bands are smeared by 0.1 eV, and their lifetimes, which would smooth peaks and dips, are left out.", "A reflectance is a flat surface's at normal incidence, and the colour is that of its mirror reflection in daylight. They and ε are means over polarisations. The film is free-standing and has that mean ε, and the sunlight is AM1.5G. The sphere is far smaller than the wavelength, and a value for a range is a mean over photon energy.", "r²SCAN puts the filled d bands of Au too high, so any transitions from them begin too low, in a true metal by some tenths of an eV.", "The lowest plasmon is taken as the first energy at which ε₁ rises through zero with an ε₂ under 2, or under 5 if that zero is sharp. The strongest peak of energy loss can lie far higher. Over 8 eV ε₁ often grazes zero, so the plasmon can be many eV wide, and another zero could have counted. Its energy hasn't been tested against measurement."], "caution": "The crystal's structure or ground state is in some doubt; see the notes after the results.", "structure": {"cell": {"a": 4.429, "b": 7.237, "c": 7.54}, "sites": [["Na", "2a", 0, 0, 0], ["Na", "2b", 0, 0.5, 0.1224], ["Au", "4d", 0, 0.2055, 0.4051], ["Ge", "4d", 0, 0.3239, 0.7286]], "relaxed_in": "r²SCAN", "starting_structure": "a measured one from the Crystallography Open Database"}, "values": {"unscreened_plasma_energy_of_free_electrons_eV": 4.65, "least_unscreened_plasma_energy_over_polarisations_eV": 3.2, "polarisation_of_plasmon_and_onset": "along a", "lowest_plasmon_eV": 12.03, "interband_onset_eV": null, "reflectance_percent": {"450 nm": 54, "550 nm": 48, "633 nm": 50, "650 nm": 50}, "permittivity_at_633_nm": {"ε1": 3.1, "ε2": 16}, "interband_ε2": {"0.5 eV": 23, "0.75 eV": 17, "1 eV": 14, "1.25 eV": 9.6, "1.5 eV": 9.5, "2 eV": 15, "3 eV": 12, "5 eV": 5.2}, "colour_CIELAB": {"L*": 75, "a*": 2, "b*": -5, "C*": 6}, "sunlight_absorbed_by_an_opaque_piece_percent": 48, "daylight_through_a_10_nm_film_percent": 28, "width_of_hyperbolic_range_eV": 0.0, "absorption_of_a_small_sphere_in_water_um2_per_um3": {"400 to 700 nm": 15, "700 to 1350 nm": 7.5}, "mean_interband_ε2_from_800_to_2500_nm": 14}, "ground_state": {"method": "r²SCAN", "program": "dft", "energy_above_hull_meV_per_atom": 0, "magnetic_order": "none"}, "notes_on_the_results": {"notes": ["The free electrons' plasma energy is 4.65 eV (5.7 along a, 3.2 along b and 4.7 along c). The plasmon is given for light polarised along a, where the crystal conducts best. That polarisation's ε₁ first rises through zero at 1.46 eV, but with an ε₂ of 9.3 that is too damped to count as a plasmon. The lowest zero that is sharp, or has little loss, is the plasmon at 12.03 eV.", "Up to 8 eV, the mean ε₂ of the transitions between bands has local peaks of 23 at 0.5 eV and 19 at 2.5 eV. For light polarised along a, the ε₂ of the transitions between bands is already over 1 at 0.3 eV, the lowest energy that is looked at, so no onset is given. A clear window, in which it stays under 1 just above the plasmon, is looked for only where the plasmon lies under 5 eV.", "At 633 nm, by axis, ε is −2.0 + 20i along a, 14 + 9.8i along b and −2.7 + 19i along c. Depending on the polarisation, it reflects 56% along a, 39% along b and 56% along c, a contrast of 16 points by the unrounded values.", "Between 0.5 and 5 eV, a small sphere of it in water absorbs with its most prominent peak at 3.29 eV, where its cross-section for each volume is 39 μm² per μm³ and ε is −2.2 + 5.8i for the polarisation that absorbs most. By 5 eV that cross-section has risen further, to 98. The sphere's plasmon needs ε₁ near −3.5 and a small ε₂.", "From 2.38 eV to 3.35 eV, ε₁ is negative for one polarisation and positive for another, and that is the widest of several such stretches. But to count as hyperbolic it has to be larger in size than ε₂ in both, and no such range is 0.05 eV wide. Within that stretch it comes nearest at 2.56 eV, where ε is 0.29 + 15i along a, 6.4 + 22i along b and −5.2 + 18i along c.", "The remaining notes are on the crystal's structure and ground state.", "Learned potentials relaxed some other structures of this formula and put them higher, and DFT didn't calculate them, so one may still be lower."]}, "run_times": {"this_property": ["r²SCAN single point with independent-particle optics (6 atoms, 500 k-points, 36 empty bands): 5.9 min on 4 vCPUs (AMD EPYC)."]}}